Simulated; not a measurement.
{"formula": "Mn2Co3Ge", "space_group": "P-3m1", "property": "electric field gradients and quadrupole couplings", "method": {"name": "r²SCAN", "program": "dft", "known_error": "In our tests on 74 crystals, none a known magnet or with a U, 83 quadrupole couplings lay typically 10% from the measured ones, but small ones can be far off, and in four salts with nearly degenerate d orbitals Fe's Mössbauer splittings were mostly 1.6 to 3 times too large."}, "notes": ["The gradients are for atoms at rest. Vzz is the tensor's principal value of largest size. A coupling is the size of eQVzz/h, for the isotope's tabulated quadrupole moment Q (Stone, IAEA, INDC(NDS)-0833, 2021). A site's number counts its element's sites in the structure's order.", "The gradients are those of the magnetic state, whose order, uneven filling of the orbitals or slight distortion can give a site a gradient or an asymmetry that the structure's symmetry forbids. Where it makes a site's atoms differ, the largest is given. An NQR line leaves out the hyperfine field of that order, which would split it.", "The remaining notes are on the crystal's structure and ground state.", "r²SCAN puts the magnetic metals Cr, Fe and Co too low in energy beside many of their compounds, so one that has been made can seem unstable, most of all where that element is among its competing phases.", "r²SCAN can give a metal moments that are too large, or that the real one lacks, and can choose the wrong order.", "r²SCAN's large moments on Mn made several metals' volumes over 5% too large in our tests."], "caution": "Some of these results are doubtful; see the notes after them.", "values": {"sites": {"Mn1": {"Vzz_1e21_V_per_m2": -0.13, "asymmetry": 0.0, "isotope": "55Mn", "quadrupole_coupling_size_MHz": 1.06, "highest_NQR_line_MHz": 0.318}, "Mn2": {"Vzz_1e21_V_per_m2": 0.08, "asymmetry": 0.0, "isotope": "55Mn", "quadrupole_coupling_size_MHz": 0.634, "highest_NQR_line_MHz": 0.19}, "Mn3": {"Vzz_1e21_V_per_m2": 0.23, "asymmetry": 0.0, "isotope": "55Mn", "quadrupole_coupling_size_MHz": 1.86, "highest_NQR_line_MHz": 0.557}, "Co1": {"Vzz_1e21_V_per_m2": -0.27, "asymmetry": 0.0, "Vzz_axis": "along c (towards a neighbouring Mn)", "isotope": "59Co", "quadrupole_coupling_size_MHz": 2.76, "highest_NQR_line_MHz": 0.59}, "Co2": {"Vzz_1e21_V_per_m2": -0.33, "asymmetry": 0.0, "Vzz_axis": "along c (along its bonds to Ge and Mn)", "isotope": "59Co", "quadrupole_coupling_size_MHz": 3.33, "highest_NQR_line_MHz": 0.714}, "Co3": {"Vzz_1e21_V_per_m2": 0.97, "asymmetry": 0.0, "Vzz_axis": "along c (along its bonds to Ge and Mn)", "isotope": "59Co", "quadrupole_coupling_size_MHz": 9.83, "highest_NQR_line_MHz": 2.11}, "Ge": {"Vzz_1e21_V_per_m2": 0.12, "asymmetry": 0.0, "isotope": "73Ge", "quadrupole_coupling_size_MHz": 0.58, "highest_NQR_line_MHz": 0.097}}}, "structure": {"cell": {"a": 4.018, "c": 9.855}, "sites": [["Mn", "1a", 0, 0, 0], ["Mn", "1b", 0, 0, 0.5], ["Mn", "2d", "1/3", "2/3", 0.1659], ["Co", "2c", 0, 0, 0.2511], ["Co", "2d", "1/3", "2/3", 0.418], ["Co", "2d", "1/3", "2/3", 0.9163], ["Ge", "2d", "1/3", "2/3", 0.6671]], "relaxed_in": "r²SCAN", "starting_structure": "a guess, made by putting other elements into another crystal's structure, and relaxing or resizing it with learned potentials"}, "ground_state": {"method": "r²SCAN", "program": "dft", "energy_above_hull_meV_per_atom": 19, "magnetic_order": "ferromagnetic"}, "notes_on_the_results": {"notes": ["At Co1, a coarser mesh of k-points changes the gradient by 9%.", "By Löwdin's projections, Co1's d orbitals hold 7.96 electrons, and dxy + dx²−y² − (dxz + dyz)/2 − dz² is +0.03, with z along the axis of Vzz; Co2's d orbitals hold 7.99 electrons, and dxy + dx²−y² − (dxz + dyz)/2 − dz² is 0.00, with z along the axis of Vzz; Co3's d orbitals hold 7.89 electrons, and dxy + dx²−y² − (dxz + dyz)/2 − dz² is 0.00, with z along the axis of Vzz. These counts move charge from anions to cations, so they compare only between sites with like neighbours, and to about 0.03 electron. A positive imbalance makes Vzz more positive, but uneven p orbitals, which aren't counted, often outweigh it.", "At Mn1, Mn2, Mn3 and Ge, a coarser mesh of k-points may change the gradient by up to a quarter, or by 0.04 × 10²¹ V/m² where it is small."]}, "run_times": {"this_property": ["r²SCAN single point with electric field gradients, 2 runs (12 atoms, spin-polarised): 38 s (576 k-points) and 80 s (1,701 k-points) on 16 vCPUs (AMD EPYC).", "r²SCAN single point (12 atoms, 576 k-points, spin-polarised): 34 s on 16 vCPUs (AMD EPYC).", "Together these used 41 vCPU-minutes."]}}